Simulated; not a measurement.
{"material": "amorphous C₉₁H₉ at 2.771 g/cm³", "family": "covalent amorphous films", "design": {"base": "C", "second": "H", "second_percent": 9, "third": null, "third_percent": 0, "fourth": null, "fourth_percent": 0, "packing": 84}, "nominal_atomic_percent": {"C": 91.0, "H": 9.0}, "method": "One cell of this glass, which learned potentials quenched from the melt and DFT then relaxed. One cell's values scatter about the glass's. Springs hindered gas molecules from forming while it was hot, and where there is Si they also hinder any O from bonding to C or H. The density is an input. So fast a quench leaves far more dangling bonds than a real film has, and the composition may really crystallise or unmix. VASP then calculated the cells in r²SCAN+rVV10 at one k-point, without spin. A cell counts as relaxed if no force is over 0.15 eV/Å. A learned potential proposes how the ions follow a strain or a field, and directions in which it slides are pinned. That can leave one cell's modulus a fifth too high. The moduli are Voigt's averages, an upper bound. Neighbours are counted within 0.4 Å of the sum of their covalent radii but not across four-membered rings, and their means are over the atoms other than hydrogen. The mean bond length averages each kind of bond's median, and leaves out bonds to hydrogen. The formation energy is from the elements' crystals and molecules, whose runs had their own cutoff and k-meshes, with no correction. The electrons' responses are plain r²SCAN's. The spectrum is of independent electrons on a finer mesh, with the empty bands raised by HSE06's shift. The index is at 633 nm, from ε∞ in a finite field, with that spectrum's dispersion. A defect's absorption can pull a cell's index below √ε∞.", "check_against_measurements": {"summary": "Against measurements on deposited films, at their measured densities, this method's mean error, and its root-mean-square error in a change, were: Young's modulus 15% high and 31% (9 cases, and 4 with no value); index 31% high and 76% (10 cases, and 7 with no value); dielectric constant κ 4% low and 23% (13 cases, and 1 with no value). Over amorphous materials of all sorts, they were 1% high and 2% for 50 bond lengths, and 1% high and 13% for 53 coordination numbers. The index did no better than predicting no change. No formation energy or thermal conductivity was compared.", "properties": {"Young's modulus": {"bar": "missed, with an error in a change of 31%, against a bar of 22% and 143% for predicting no change", "least_change_taken_as_resolved": "37%"}, "dielectric constant κ": {"bar": "missed, with an error in a change of 23%, against a bar of 15% and 40% for predicting no change", "least_change_taken_as_resolved": "27%"}, "mean bond length": {"bar": "missed, with an error in a change of 2.7% among films, against a bar of 2% and 22% for predicting no change", "least_change_taken_as_resolved": "4%"}, "mean coordination number": {"bar": "missed, with an error in a change of 13% (15% among films), against a bar of 10% and 69% for predicting no change", "least_change_taken_as_resolved": "17%"}}, "failed": {"refractive index": "an error in a change of 76%, against a bar of 3.5% and 18% for predicting no change"}}, "atoms_in_the_cell": {"C": 98, "H": 10}, "density_g_per_cm3": 2.771, "youngs_modulus_gpa": 476.693, "mean_coordination": 3.388, "mean_bond_length_angstrom": 1.467, "formation_energy_ev_per_atom": 0.494, "pressure_gpa": 14.663, "bulk_modulus_gpa": 303.704, "shear_modulus_gpa": 192.463, "hse06_gap_between_levels_at_gamma_ev": 0.508, "failures": ["It gave no response to a field. Its gap in r²SCAN is under 0.25 eV, which is too narrow for a finite field."], "structure_from_the_learned_potential": {"cubic_cell_side_angstrom": 8.927, "positions_angstrom": {"C": [[5.485, 3.196, 0.768], [3.789, 8.67, 3.289], [3.214, 3.066, 1.746], [2.183, 2.231, 5.598], [1.125, 1.525, 2.042], [4.754, 4.571, 4.243], [7.615, 8.233, 3.532], [0.839, 3.029, 7.781], [2.94, 7.445, 3.575], [0.93, 2.857, 6.244], [0.2, 6.758, 7.08], [8.763, 2.029, 1.234], [6.355, 7.54, 3.334], [3.459, 8.499, 6.418], [8.878, 2.229, 8.638], [0.798, 7.417, 2.36], [2.702, 4.531, 5.688], [1.067, 7.566, 6.283], [3.835, 1.42, 8.826], [7.974, 6.101, 6.483], [1.166, 0.296, 4.217], [6.742, 8.125, 8.766], [3.595, 4.159, 2.394], [4.576, 1.815, 4.203], [0.563, 4.185, 4.178], [2.125, 8.344, 6.878], [4.256, 6.295, 6.837], [5.825, 8.737, 6.33], [2.396, 0.906, 8.915], [0.164, 6.087, 2.166], [1.3, 4.656, 0.688], [0.102, 5.665, 0.579], [7.922, 1.274, 6.698], [8.604, 2.201, 5.879], [6.519, 6.631, 2.159], [1.038, 7.865, 8.909], [8.149, 0.307, 2.703], [5.554, 3.274, 6.113], [3.284, 5.26, 6.915], [8.525, 3.324, 2.158], [5.581, 6.173, 0.023], [3.174, 6.671, 4.805], [2.677, 4.912, 8.093], [2.044, 0.46, 1.415], [3.184, 3.152, 5.565], [3.436, 0.982, 4.04], [3.338, 5.218, 4.489], [2.606, 5.479, 0.456], [3.12, 6.529, 1.231], [5.334, 7.822, 5.2], [4.478, 0.457, 6.737], [5.808, 5.267, 4.948], [1.833, 8.729, 8.138], [3.044, 6.386, 2.565], [5.412, 2.686, 7.354], [4.483, 0.973, 1.186], [1.479, 7.821, 3.619], [7.137, 4.359, 8.223], [6.056, 7.885, 7.55], [0.406, 6.734, 8.47], [7.407, 4.36, 1.781], [7.559, 6.758, 5.323], [6.237, 6.67, 4.715], [7.848, 0.857, 1.409], [5.684, 1.065, 3.97], [8.087, 1.251, 8.087], [1.216, 8.16, 1.32], [4.943, 4.308, 2.778], [4.527, 1.575, 7.57], [0.686, 7.97, 4.913], [7.255, 4.956, 6.915], [0.377, 0.917, 3.183], [6.892, 0.738, 5.935], [1.573, 4.009, 8.338], [6.306, 4.486, 5.967], [8.583, 3.238, 3.717], [7.975, 2.326, 4.645], [3.512, 0.05, 1.817], [4.213, 2.422, 0.967], [4.548, 3.09, 4.994], [4.057, 7.302, 5.752], [2.273, 1.119, 4.716], [1.887, 2.755, 2.271], [5.967, 3.869, 1.92], [0.991, 3.916, 1.943], [8.259, 7.702, 4.627], [7.477, 0.377, 0.169], [3.786, 7.781, 0.904], [6.431, 7.015, 0.718], [2.683, 5.101, 3.132], [1.124, 4.274, 5.582], [6.052, 3.366, 8.451], [7.795, 4.811, 0.41], [5.268, 6.69, 7.711], [1.147, 4.914, 3.014], [5.253, 8.538, 3.771], [7.659, 5.67, 2.55], [6.869, 1.389, 4.696]], "H": [[2.22, 6.629, 5.349], [4.833, 7.648, 1.084], [5.084, 5.338, 0.459], [7.613, 5.469, 3.607], [3.745, 8.038, 8.791], [5.523, 0.709, 1.227], [0.61, 5.005, 6.171], [2.028, 2.822, 3.349], [5.627, 6.006, 2.249], [1.823, 1.767, 8.643]]}}, "structure_relaxed_by_dft": {"cubic_cell_side_angstrom": 8.927, "positions_angstrom": {"C": [[5.487, 3.192, 0.76], [3.79, 8.681, 3.289], [3.225, 3.055, 1.78], [2.167, 2.237, 5.606], [1.13, 1.538, 2.04], [4.738, 4.565, 4.236], [7.624, 8.219, 3.518], [0.839, 3.042, 7.79], [2.931, 7.46, 3.577], [0.909, 2.892, 6.259], [0.187, 6.764, 7.087], [8.779, 2.04, 1.241], [6.35, 7.528, 3.333], [3.457, 8.504, 6.42], [8.873, 2.259, 8.65], [0.757, 7.43, 2.382], [2.698, 4.53, 5.683], [1.041, 7.59, 6.295], [3.826, 1.442, 8.828], [7.959, 6.12, 6.481], [1.163, 0.298, 4.223], [6.757, 8.122, 8.76], [3.588, 4.181, 2.38], [4.565, 1.827, 4.193], [0.547, 4.207, 4.184], [2.11, 8.34, 6.871], [4.276, 6.273, 6.816], [5.831, 8.733, 6.342], [2.398, 0.9, 8.911], [0.155, 6.074, 2.183], [1.33, 4.651, 0.694], [0.12, 5.642, 0.591], [7.931, 1.26, 6.701], [8.578, 2.237, 5.895], [6.519, 6.621, 2.155], [1.052, 7.835, 8.923], [8.137, 0.33, 2.713], [5.597, 3.25, 6.063], [3.306, 5.252, 6.908], [8.531, 3.323, 2.162], [5.593, 6.16, 0.014], [3.168, 6.673, 4.805], [2.718, 4.886, 8.094], [2.052, 0.462, 1.419], [3.175, 3.151, 5.567], [3.432, 0.985, 4.047], [3.331, 5.216, 4.48], [2.659, 5.431, 0.471], [3.175, 6.512, 1.238], [5.333, 7.83, 5.2], [4.471, 0.466, 6.738], [5.79, 5.275, 4.948], [1.851, 8.695, 8.15], [3.024, 6.403, 2.558], [5.433, 2.683, 7.332], [4.499, 0.978, 1.174], [1.462, 7.833, 3.63], [7.149, 4.333, 8.198], [6.044, 7.89, 7.565], [0.397, 6.714, 8.481], [7.399, 4.348, 1.784], [7.548, 6.76, 5.323], [6.224, 6.68, 4.703], [7.876, 0.857, 1.402], [5.679, 1.083, 3.963], [8.091, 1.257, 8.094], [1.211, 8.156, 1.335], [4.941, 4.317, 2.773], [4.516, 1.6, 7.556], [0.677, 7.963, 4.918], [7.251, 4.945, 6.915], [0.38, 0.926, 3.185], [6.894, 0.732, 5.952], [1.61, 4.003, 8.345], [6.312, 4.48, 5.943], [8.583, 3.249, 3.724], [7.94, 2.363, 4.675], [3.521, 0.054, 1.814], [4.215, 2.428, 0.965], [4.542, 3.094, 4.982], [4.063, 7.295, 5.75], [2.266, 1.109, 4.736], [1.895, 2.751, 2.297], [5.969, 3.857, 1.916], [0.999, 3.92, 1.956], [8.253, 7.705, 4.624], [7.492, 0.38, 0.16], [3.813, 7.791, 0.911], [6.467, 6.99, 0.705], [2.667, 5.114, 3.13], [1.118, 4.293, 5.592], [6.063, 3.35, 8.434], [7.795, 4.8, 0.409], [5.271, 6.68, 7.718], [1.127, 4.938, 3.008], [5.26, 8.549, 3.776], [7.647, 5.657, 2.558], [6.851, 1.428, 4.721]], "H": [[2.23, 6.616, 5.354], [4.863, 7.679, 1.077], [5.095, 5.327, 0.455], [7.586, 5.429, 3.612], [3.742, 8.047, 8.798], [5.541, 0.714, 1.21], [0.637, 5.059, 6.163], [2.014, 2.796, 3.371], [5.621, 6.008, 2.239], [1.79, 1.733, 8.61]]}}, "run_times": ["melt and quenches on learned NEPs in LAMMPS, and an anneal on PET-MAD-S 1.6, 6 runs (108 to 110 atoms): 7,916 to 8,216 s each on 4 vCPUs (AMD EPYC).", "r²SCAN+rVV10 relaxation in VASP, 6 runs (108 to 110 atoms): 335 to 689 s each on 16 vCPUs (AMD EPYC, Intel Xeon).", "r²SCAN response to a field in VASP, with no result, 3 runs: 43 to 1,177 s each on 16 vCPUs (AMD EPYC, Intel Xeon).", "r²SCAN+rVV10 elastic constants in VASP, 6 runs (108 to 110 atoms): 578 to 2,547 s each on 16 vCPUs (AMD EPYC).", "HSE06 levels in VASP, 4 runs (108 to 110 atoms): 58 to 99 s each on 16 vCPUs (AMD EPYC).", "r²SCAN optical spectrum in VASP, 4 runs (108 to 110 atoms): 314 to 495 s each on 16 vCPUs (AMD EPYC).", "r²SCAN response to a field in VASP (110 atoms): 1,221 s on 16 vCPUs (AMD EPYC).", "r²SCAN+rVV10 force constants in VASP (110 atoms): 467 s on 16 vCPUs (Intel Xeon)."]}